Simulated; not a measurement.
{"formula": "Ti6MoAl", "space_group": "R-3m", "property": "relaxed structure and formation energy", "method": {"name": "r²SCAN", "program": "dft", "known_error": "On alloys and other crystals with few anions or none in our tests, it missed measured formation enthalpies by 0.05 eV per atom and volumes by 1.5% on average. Its competing phases and elements may have used any of our builds. Put on one zero, their energies agreed within 0.13 meV per atom in nine of ten, but about one magnetic run in fifty ended in another state."}, "notes": ["The hull is built from a list of measured and predicted phases of these elements, in the same method. Most of those were relaxed by a learned potential and then loosely by DFT, which in a few left the potential's cell as it was.", "In our tests the cohesive energies of 22 transition metals missed by 0.4 eV per atom on average, and a compound carries its elements' errors in proportion.", "The states at the Fermi level are averaged over about 0.1 eV.", "A label such as Ti1 counts that element's sites, in the structure's order.", "The formation energy is relative to ω-Ti (lower in r²SCAN than its usual form), bcc Mo and fcc Al.", "Our list of phases has no other structure of this formula, so none was compared.", "r²SCAN can give a metal moments that are too large, or that the real one lacks, and can choose the wrong order."], "structure": {"cell": {"a": 4.583, "c": 22.28}, "sites": [["Ti", "6c", 0, 0, 0.1195], ["Ti", "6c", 0, 0, 0.2466], ["Ti", "6c", 0, 0, 0.369], ["Mo", "3a", 0, 0, 0], ["Al", "3b", 0, 0, 0.5]], "relaxed_in": "r²SCAN", "before_relaxation": {"source": "a calculated one from the Alexandria database", "space_group": "R-3m", "cell": {"a": 4.595, "c": 21.921}, "sites": [["Ti", "6c", 0, 0, 0.1202], ["Ti", "6c", 0, 0, 0.247], ["Ti", "6c", 0, 0, 0.3701], ["Mo", "3a", 0, 0, 0], ["Al", "3b", 0, 0, 0.5]]}}, "values": {"formation_energy_eV_per_atom": -0.136, "energy_above_hull_meV_per_atom": 44, "cohesive_energy_eV_per_atom": 4.8, "band_gap_eV": 0.0, "states_at_fermi_level_per_eV_per_atom": 0.92, "unenhanced_sommerfeld_coefficient_mJ_per_K2_per_mol_of_atoms": 2.17, "density_g_per_cm3": 5.04, "volume_Å3_per_atom": 16.89, "magnetic_order": "antiferromagnetic", "kind_of_order_is_decided_in_this_method": true, "net_moment_μB_per_formula_unit": 0.0, "dimensions_of_bonding": 3, "is_polar": false, "nearest_neighbours_Å": {"Ti–Mo": 2.66, "Ti–Ti": 2.73, "Ti–Al": 2.85}, "neighbours": {"Ti1": "1 Mo at 2.66 Å, 10 Ti (4 at 2.74 to 2.83 and 6 at 3.24 to 3.38 Å) and 3 Al at 2.85 Å", "Ti2": "8 Ti at 2.73 to 2.88 Å, 3 Al at 3.19 Å and 3 Mo at 3.28 Å", "Ti3": "10 Ti at 2.73 to 3.24 Å, 3 Mo at 2.76 Å and 1 Al at 2.92 Å", "Mo": "14 Ti (2 at 2.66, 6 at 2.76 and 6 at 3.28 Å)", "Al": "14 Ti (6 at 2.85, 2 at 2.92 and 6 at 3.19 Å)"}, "lowest_mixture_of_other_formulas": [{"formula": "Ti3Al", "space_group": "P6_3/mmc", "share_of_atoms": 0.5, "formation_energy_eV_per_atom": -0.296, "structure_is_from": "the Materials Project"}, {"formula": "Ti2Mo", "space_group": "C2/m", "share_of_atoms": 0.375, "formation_energy_eV_per_atom": -0.087, "structure_is_by_analogy": true}, {"formula": "Ti", "share_of_atoms": 0.125}], "energy_above_that_mixture_meV_per_atom": 44}, "notes_on_the_results": {"notes": ["DFT reaches this structure both by itself and after a learned potential has taken the relaxation's first steps. No distortion of lower symmetry was looked for, except any that an order of spins or orbitals brings, so the crystal may be unstable against one."]}, "run_times": {"relaxation_and_ground_state": ["The learned potential PET-MAD, first guess at the structure, which DFT may not use (8 atoms): 20 s on 4 vCPUs (AMD EPYC).", "r²SCAN single point, 21 runs (8 atoms): from 11 s (64 k-points, spin-polarised) to 70 s (392 k-points, spin-polarised, light settings) on 4 vCPUs (Intel Xeon), summing to 15 min.", "r²SCAN single point, 26 runs (spin-polarised): from 8 s to 48 s (both of those: 16 atoms, 196 k-points, light settings) on 16 vCPUs, summing to 11 min.", "r²SCAN relaxation, 3 runs (spin-polarised): from 15 s (16 atoms, 128 k-points, 7 steps) to 27 s (16 atoms, 128 k-points, 5 steps) on 16 vCPUs, summing to 69 s.", "r²SCAN relaxation (8 atoms, 108 k-points, spin-polarised, 5 steps): 18 s on 4 vCPUs (Intel Xeon).", "r²SCAN single point, 3 runs (8 atoms, spin-polarised): from 20 s (108 k-points) to 2.0 min (392 k-points, light settings) on 4 vCPUs (Intel Xeon), summing to 3.5 min.", "r²SCAN single point with band energies (16 atoms, 432 k-points, bands at 88 k-points, spin-polarised): 25 s on 16 vCPUs (AMD EPYC).", "Together these used 4.6 vCPU-hours."]}}